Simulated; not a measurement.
{"formula": "CaYPtZn", "space_group": "Amm2", "property": "electric field gradients and quadrupole couplings", "method": {"name": "r²SCAN", "program": "dft", "known_error": "These runs use's own PAW data, which differ from the ground state's."}, "notes": ["The gradients are for atoms at rest. Vzz is the tensor's principal value of largest size. A coupling is the size of eQVzz/h, for the isotope's tabulated quadrupole moment Q (Stone, IAEA, INDC(NDS)-0833, 2021).", "Spin–orbit coupling is left out, which can move the gradients at and beside Pt. In our tests it moved some heavy elements' by next to nothing, and Bi's in Bi₂Se₃ by over half.", "We haven't compared a gradient at Pt with measurement, so the known error doesn't cover it."], "caution": "Some of these results are doubtful; see the notes after them.", "structure": {"cell": {"a": 4.182, "b": 3.962, "c": 11.268}, "sites": [["Ca", "2a", 0, 0, 0], ["Y", "2b", 0.5, 0, 0.2866], ["Pt", "2a", 0, 0, 0.7232], ["Zn", "2b", 0.5, 0, 0.5791]], "relaxed_in": "r²SCAN", "starting_structure": "a calculated one from the Alexandria database"}, "values": {"sites": {"Ca": {"Vzz_1e21_V_per_m2": -1.69, "asymmetry": 0.55, "isotope": "43Ca", "quadrupole_coupling_size_MHz": 1.67, "highest_NQR_line_MHz": 0.347}, "Y": {"Vzz_1e21_V_per_m2": 4.79, "asymmetry": 0.99}, "Pt": {"Vzz_1e21_V_per_m2": 21.9, "asymmetry": 0.44, "Vzz_axis": "along b"}, "Zn": {"Vzz_1e21_V_per_m2": 5.86, "asymmetry": 0.54, "isotope": "67Zn", "quadrupole_coupling_size_MHz": 17.3, "highest_NQR_line_MHz": 4.93}}}, "ground_state": {"method": "r²SCAN", "program": "dft", "energy_above_hull_meV_per_atom": 43, "magnetic_order": "none"}, "notes_on_the_results": {"notes": ["By Löwdin's projections in the DFT code, Pt's d orbitals hold 9.16 electrons, and dxy + dx²−y² − (dxz + dyz)/2 − dz² is −0.01, with z along the axis of Vzz. These counts move charge from anions to cations, so they compare only between sites with like neighbours, and to about 0.03 electron. A positive imbalance makes Vzz more positive, but uneven p orbitals, which aren't counted, often outweigh it.", "The gradient at Pt is what is left of large parts that cancel.", "At Ca, Y and Zn, a coarser mesh of k-points may change the gradient by up to a quarter, or by 0.04 × 10²¹ V/m² where it is small.", "Where the asymmetry is near 1, Vzz's sign and axis say little."]}, "run_times": {"this_property": ["r²SCAN single point with electric field gradients (4 atoms, 11,172 k-points): 4.9 min on 4 vCPUs (Intel Xeon).", "r²SCAN single point with electric field gradients on a coarser k-mesh as a check (4 atoms, 4,200 k-points): 65 s on 4 vCPUs (Intel Xeon).", "r²SCAN single point (4 atoms, 2,304 k-points): 55 s on 4 vCPUs (Intel Xeon).", "Together these used 28 vCPU-minutes."]}}